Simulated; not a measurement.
{"formula": "CeBS3", "space_group": "Pna2_1", "property": "relaxed structure and formation energy", "method": {"name": "r²SCAN", "program": "dft", "known_error": "On compounds other than oxides and halides in our tests, it missed measured formation enthalpies by 0.06 eV per atom and volumes by 1.6% on average."}, "notes": ["The hull is built from a list of measured and predicted phases of these elements, in the same method. Most of those were relaxed by a learned potential and then loosely by DFT, which in a few left the potential's cell as it was.", "A label such as S1 counts that element's sites, in the structure's order.", "The formation energy is relative to fcc Ce, α-rhombohedral B and orthorhombic S₈.", "Our list of phases has no other structure of this formula, so none was compared.", "r²SCAN leaves the 4f electron of trivalent Ce at the Fermi level, which can make an insulator a metal. A partly filled 4f shell has several states in r²SCAN, and a calculation can end in one that is up to 0.1 eV per atom above the lowest.", "r²SCAN can choose the wrong magnetic order, or give one to a crystal that really has none.", "The moment on Ce is the spin alone, without the orbital moment, which opposes the spin and is usually larger."], "caution": "Some of these results are doubtful; see the notes after them.", "structure": {"cell": {"a": 7.687, "b": 6.023, "c": 8.979}, "sites": [["Ce", "4a", 0.115, 0.0733, 0], ["B", "4a", 0.147, 0.5953, 0.1711], ["S", "4a", 0.0023, 0.5941, 0.0132], ["S", "4a", 0.2029, 0.8658, 0.7024], ["S", "4a", 0.1721, 0.835, 0.2931]], "relaxed_in": "r²SCAN", "before_relaxation": {"source": "a measured one from the Crystallography Open Database", "space_group": "Pna2_1", "cell": {"a": 7.609, "b": 6.017, "c": 8.932}, "sites": [["Ce", "4a", 0.1145, 0.0702, 0], ["B", "4a", 0.1573, 0.5817, 0.1751], ["S", "4a", 0.0006, 0.6036, 0.017], ["S", "4a", 0.1748, 0.8637, 0.7058], ["S", "4a", 0.2016, 0.833, 0.2881]]}}, "values": {"formation_energy_eV_per_atom": -1.489, "energy_above_hull_meV_per_atom": 0, "cohesive_energy_eV_per_atom": 5.29, "band_gap_eV": 0.93, "gap_is_direct": true, "least_direct_gap_eV": 0.93, "density_g_per_cm3": 3.95, "volume_Å3_per_atom": 20.79, "magnetic_order": "ferromagnetic", "kind_of_order_is_decided_in_this_method": true, "net_moment_μB_per_formula_unit": 1.0, "dimensions_of_bonding": 3, "is_polar": true, "nearest_neighbours_Å": {"B–S": 1.8, "Ce–S": 2.89}, "neighbours": {"Ce": "9 S at 2.89 to 3.26 Å", "B": "3 S (1 at 1.80 and 2 at 1.82 Å)", "S1": "1 B at 1.80 Å and 3 Ce (1 at 3.02, 1 at 3.15 and 1 at 3.26 Å)", "S2": "1 B at 1.82 Å and 3 Ce (1 at 2.89, 1 at 3.03 and 1 at 3.07 Å)", "S3": "1 B at 1.82 Å and 3 Ce (2 at 2.94 and 1 at 3.03 Å)"}, "shortest_distances_of_other_pairs_Å": {"Ce–B": 3.27}, "lowest_mixture_of_other_formulas": [{"formula": "Ce3S5", "space_group": "Pnma", "share_of_atoms": 0.533, "formation_energy_eV_per_atom": -2.314, "structure_is_by_analogy": true}, {"formula": "B2S3", "space_group": "Cm", "share_of_atoms": 0.333, "formation_energy_eV_per_atom": -0.5, "structure_is_from": "our own calculations"}, {"formula": "BS", "space_group": "C2/m", "share_of_atoms": 0.133, "formation_energy_eV_per_atom": -0.479, "structure_is_from": "our own calculations"}], "energy_above_that_mixture_meV_per_atom": -24}, "measured": ["Measured at 298 K: a = 7.609 Å, b = 6.017 Å and c = 8.932 Å (Hunger et al., Journal of Solid State Chemistry, 2010; COD 1563703). The relaxed volume is 1.7% larger. In the measured cell, the relaxed fractional coordinates put every atom within 0.24 Å of its measured place.", "Measured: volume 20.45 Å³/atom (298 K, diffraction)."], "notes_on_the_results": {"notes": ["DFT reaches this structure both by itself and after a learned potential has taken the relaxation's first steps. No distortion of lower symmetry was looked for, except any that an order of spins or orbitals brings, so the crystal may be unstable against one.", "Through its 9 S, Ce shares faces with 2 Ce, edges with 2 Ce and 3 B, and corners with 8 Ce and 3 B. Through its 3 S, B shares edges with 3 Ce, and corners with 3 Ce.", "The relaxed crystal is itself among the listed phases, one from the Materials Project, and the Materials Project or the COD lists a sample in its space group.", "The band gap is direct, at Γ. Both edges of the gap belong to the majority spin.", "Beside the open 4f shell of trivalent Ce, the gap in r²SCAN usually opens at the 4f levels, and one of this size was typically a third of HSE06's in our tests."]}, "run_times": {"relaxation_and_ground_state": ["r²SCAN single point, 6 runs (20 atoms): from 91 s (54 k-points, light settings) to 6.9 min (24 k-points, spin-polarised) on 4 vCPUs (AMD EPYC), summing to 25 min.", "r²SCAN single point, 17 runs (spin-polarised): from 73 s (20 atoms, 54 k-points, light settings) to 19 min (40 atoms, 4×4×4 k-mesh) on 16 vCPUs, summing to 94 min.", "r²SCAN relaxation, 2 runs (20 atoms, spin-polarised): 5.6 min (24 k-points, 7 steps) and 8.3 min (48 k-points, 8 steps) on 16 vCPUs (AMD EPYC).", "r²SCAN relaxation, with its SCF unconverged (20 atoms, 24 k-points, spin-polarised): 1.8 min on 16 vCPUs (AMD EPYC).", "r²SCAN single point, with its SCF unconverged (40 atoms, 24 k-points, spin-polarised, light settings): 6.5 min on 16 vCPUs (AMD EPYC).", "r²SCAN single point with band energies, 2 runs (20 atoms, 128 k-points, spin-polarised): 3.6 min (bands at 27 k-points) and 6.9 min (bands at 87 k-points) on 16 vCPUs (AMD EPYC).", "Together these used 35 vCPU-hours."]}}